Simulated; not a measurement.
{"formula": "CuGaZrS3", "space_group": "Cmcm", "property": "elastic stiffness", "method": {"name": "r²SCAN, from the stresses under small strains with the atoms relaxed, at 0 K", "program": "dft", "known_error": "In our tests of r²SCAN on semiconductors and insulators without moments, the bulk modulus was typically 6% from the measured one (167 crystals), and the shear modulus 4%, mostly too high (57)."}, "notes": ["The remaining notes are on the crystal's structure and ground state.", "r²SCAN puts Cu's and Ag's filled d levels too high, so such a compound's gap is typically 0.6 to 1.1 eV too narrow, and can close."], "caution": "Some of these results are doubtful; see the notes after them.", "structure": {"cell": {"a": 3.7, "b": 13.214, "c": 9.759}, "sites": [["Cu", "4c", 0, 0.4624, 0.25], ["Ga", "4c", 0, 0.7372, 0.25], ["Zr", "4a", 0, 0, 0], ["S", "4c", 0, 0.0709, 0.25], ["S", "8f", 0, 0.3694, 0.0548]], "relaxed_in": "r²SCAN", "starting_structure": "a calculated one from the Alexandria database"}, "values": {"bulk_modulus_GPa": null, "shear_modulus_GPa": null, "young_modulus_GPa": null, "poisson_ratio": null, "elastically_stable": null, "elastic_constants_GPa": null, "density_g_per_cm3": 4.46}, "ground_state": {"method": "r²SCAN", "program": "dft", "energy_above_hull_meV_per_atom": 135, "magnetic_order": "none"}, "notes_on_the_results": {"notes": ["A strain of about 1% moves atoms by up to 0.38 Å, too far for the stresses to be taken as linear in it, so there are no reliable elastic constants. The crystal is very soft along that motion, or unstable. Atoms of the site Ga move furthest, one of them roughly along a, under the strain ε₃ = +1%, ε₆ = −1.5% (x along a and y in the plane of a and b).", "A linear fit to the stresses all the same gives, in GPa, C₁₁ = 120, C₁₂ = 20.8, C₁₃ = 16.1, C₂₂ = 56.5, C₂₃ = 13.6, C₃₃ = 139, C₄₄ = −6.5, C₅₅ = 37.9, C₆₆ = −6.5 (atoms relaxed under strains of about 1%, x along a and y in the plane of a and b). By those the crystal would be mechanically unstable, but such a fit can't show that it is. These numbers may be far off, and don't count as results."]}, "run_times": {"this_property": ["r²SCAN relaxation in a fixed cell for the elastic constants, 6 runs (12 atoms, 288 k-points): from 24 s (4 steps) to 77 s (7 steps) on 16 vCPUs, summing to 4.2 min."]}}